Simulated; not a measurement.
{"formula": "AgBiS2", "space_group": "R-3m", "property": "point defect", "of": {"defect": "N on S's site"}, "method": {"name": "r²SCAN supercell at one k-point, searched from several starting structures in PBEsol, corrected for its size, and set against HSE06's band edges", "program": "VASP 6.6.1, with our DFT code for the band edges and the permittivity, and pydefect 0.10.1 for the correction", "known_error": "Twenty-four acceptors' levels were 0.26 eV from measured ones on average, and mostly too deep; formation energies were 0.5 eV off for Schottky and Frenkel pairs, nearly all in halides, and a like calculation of neutral oxygen vacancies was 0.8 eV off."}, "notes": ["Charges from +1 to −1 were calculated, in a supercell of 48 atoms whose images lie 10.5 Å apart. There, at one mean-value k-point, away from Γ, VASP relaxed twelve defect structures with PBEsol, and then, with r²SCAN, the best at each charge that the defect held. A relaxation stops, often at its first step in the second functional, once it is predicted to gain under 4 meV more in the first or 8 meV in the second, and that gain is counted. One that runs out of steps may have up to 50 meV left. The size correction (after Kumagai and Oba) uses a static permittivity of 34 to 116 by axis.", "N₂ is taken as no richer than at 1000 K and 1 bar, and all else is at 0 K.", "Only the nearest neighbours are listed, so longer bonds may be left out.", "The remaining notes are on the crystal's structure and ground state.", "A measured crystal that otherwise matches it is reported with a distortion to a lower symmetry, which the calculated one lacks.", "A real form can lie above another if it is made at high pressure or temperature. DFT can also misrank two forms, as r²SCAN puts rutile above anatase, and hcp Co above bcc.", "r²SCAN puts Cu's and Ag's filled d levels too high, so such a compound's gap is typically 0.6 to 1.1 eV too narrow, and can close.", "With spin–orbit coupling a gap in r²SCAN is usually too narrow, so it needn't be nearer the real one than the gap without."], "caution": "Some of these results are doubtful; see the notes after them.", "values": {"host_band_gap_eV": 1.11, "stable_charges": [0, -1], "transition_levels": [{"charges": "0/-1", "above_valence_band_eV": 0.0, "below_conduction_band_eV": 1.11, "kind": "shallow acceptor"}], "formation_energy_with_fermi_level_at_valence_band_top_eV": {"0": 3.51, "-1": 3.51}, "formation_energy_with_fermi_level_in_mid_gap_eV": 2.95, "growth_for_these_energies": {"favours_the_defect": "most", "chemical_potentials_from_elements_at_0_K_eV": {"N": -1.03, "S": -0.38}, "in_equilibrium_with": ["the phases into which the crystal would decompose, in its place", "elemental Ag", "N₂ gas at 1000 K and 1 bar", "solid Ag₂S from the Materials Project"]}}, "structure": {"cell": {"a": 4.027, "c": 19.014}, "sites": [["Ag", "3a", 0, 0, 0], ["Bi", "3b", 0, 0, 0.5], ["S", "6c", 0, 0, 0.2524]], "relaxed_in": "r²SCAN", "starting_structure": "a measured one from the Crystallography Open Database"}, "ground_state": {"method": "r²SCAN", "program": "our DFT code", "energy_above_hull_meV_per_atom": 10, "magnetic_order": "none"}, "notes_on_the_results": {"notes": ["Aligned by the mean electrostatic potential, HSE06's valence-band top lies 0.33 eV below r²SCAN's, and its conduction-band bottom level with r²SCAN's, whose gap is 0.77 eV with the supercell's settings. These values leave out spin–orbit coupling, which narrows the ground state's gap by 0.42 eV. Unless it is said below, a deep level stays put while those edges move, so its depth changes by that edge's shift.", "The level (0/−1) is shallow: no deeper state of its hole was found by a search that began in PBEsol, and a hydrogen-like model with a calculated band mass of 0.31 free-electron masses binds it by under 0.01 eV.", "At a charge of −1, it has 1 Ag at 2.20 Å and 3 Bi at 2.26 to 2.30 Å, where S had 3 Ag at 2.79 Å and 3 Bi at 2.84 Å (of which 2 Ag are now 3.49 to 3.54 Å away), and lies 0.8 Å off the site, and one Ag atom has moved 1.6 Å towards the defect's site.", "These energies put the crystal 8 meV per atom above its competing phases of other formulas, which is within the functional's error, so it is taken as level with them, which narrows the chemical potentials' range or fixes them.", "With the Fermi level at the valence-band top, the formation energy is 4.31 eV at a charge of +1. By these runs that charge is never stable, and in a larger cell the defect may not keep it.", "The remaining notes are on the crystal's structure and ground state.", "The crystal's relaxation began in space group P-3m1 with 12 atoms in the primitive cell, and ended within 0.03 Å of the higher symmetry of space group R-3m.", "The crystal lies 10 meV per atom above another structure of this formula, one from our own calculations in space group P3_121."]}, "run_times": {"this_property": ["Our DFT code, r²SCAN single point (4 atoms, 108 k-points): 5 s on 4 vCPUs (AMD EPYC).", "Our DFT code, HSE06 single point with band energies (4 atoms, 196 k-points, bands at 6 k-points): 70 s on 16 vCPUs (AMD EPYC).", "Our DFT code, HSE06 single point (4 atoms, 196 k-points): 15 s on 16 vCPUs (AMD EPYC).", "Our DFT code, r²SCAN single point with band energies (4 atoms, 196 k-points, bands at 4 k-points): 6 s on 4 vCPUs (AMD EPYC).", "Our DFT code, r²SCAN DFPT Γ-point phonons, permittivity and Born charges with their ground state (4 atoms, 196 k-points, 784-point k-mesh for the density and further k-points of its own for the field's response): 71 s on 4 vCPUs (AMD EPYC).", "Our DFT code, r²SCAN DFPT Γ-point phonons with their ground state (4 atoms, 864 k-points): 16 s on 16 vCPUs (AMD EPYC).", "pydefect, finite-size charge corrections, 10 runs: 2 to 3 s each on 4 vCPUs (AMD EPYC), summing to 22 s.", "Its runs, timed or not, include those on the perfect crystal, and any on an element, but not those behind its hull of competing phases."]}}